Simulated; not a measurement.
{"material": "YB₂ on AlP(001)", "family": "metallic compounds on III–V and II–VI semiconductors", "design": {"semiconductor": "AlP", "face": "(001)", "contact": "YB2"}, "name": "YB₂ on AlP(001)", "semiconductor": "AlP", "semiconductor_face": "(001)", "contact": "YB2", "contact_structure": "relaxed from COD 1510853", "contact_space_group": "P6/mmm", "spin": "none, so any magnetic order is left out", "terminating_element": null, "segregated_element": null, "method": "Periodic cells of alternating semiconductor and contact, each with two interfaces and its own orientation of the contact, which takes the strain. The learned potential PET-MAD chose each cell's endings and arrangement. Our DFT code then relaxed all but the semiconductor's middle in r²SCAN (PAW, 480 eV). A barrier joins r²SCAN's Fermi level to the bulk's HSE06 band edges through the electrostatic potential in that middle, with spin–orbit coupling in the valence edge. It and the interface energy are means of the cell's two interfaces. The interface energy is against the bulk semiconductor and the strained contact, whose strain energy is the learned potential's, at the chemical potentials given, which are in the middle of any range that is left free, and against the pure element for any added atoms. That with no reservoir has each cell at the potentials that favour it least, of those that the two crystals allow. A relaxation has settled once its forces are under 0.12 eV/Å and the next step promises under 0.03 eV, or once they are under 0.35 eV/Å and two steps have gained under 0.03 eV.", "check_against_measurements": {"summary": "This method failed its comparison with measurements on such contacts. Against 47 published barriers of cleanly laid contacts on III–V crystals, nearly all pure metals and two on an antimony-covered face, it was 0.30 eV off (root mean square), and 0.19 eV too low on average. The difference between two contacts on one crystal was 0.22 eV off, which is worse than the 0.17 eV of predicting none, though the difference between two semiconductors under one metal did beat that. These compounds, the ordered alloys and interface energies are unchecked. So these values are this method's, and aren't known to be a real contact's.", "properties": {}}, "notes": ["every interface is clean and at 0 K; the search lets the outer 3 to 4 Å of each crystal mix, which for a reactive metal can take up most or all of the contact, as that may be only 11 Å thick", "the search is short and can miss the lowest arrangement, and the barriers have no image lowering or band bending", "the k-mesh is shifted to leave out the zone's centre, so states at a band's very edge aren't sampled; a negative barrier means that the Fermi level lies in the band, and its size is rough", "VASP supplied the band edges' small steps from the k-mesh to the true extrema, and the spin–orbit shift"], "caution": "Some of these results are doubtful; see the notes after them.", "electron_barrier_eV": 0.71, "hole_barrier_eV": 1.55, "hse06_band_gap_eV": 2.26, "interface_energy_J_per_m2": 0.55, "interface_energy_with_no_reservoir_J_per_m2": 1.42, "values_are": "means over the cells", "cells_without_a_result": 0, "barrier_standard_error_eV": 0.17, "barrier_standard_error_is": "from these cells' scatter", "chemical_potentials_against_the_elements_eV": {"Al": -0.75, "P": -0.75, "Y": -0.96, "B": -0.48}, "cells": [{"contact_face": "(0001)", "contact_strains_percent": [-0.5, -4.2], "area_angstrom2": 44.9, "formula": "Al25B30P27Y19", "electron_barrier_eV": 0.88, "hole_barrier_eV": 1.38, "interface_energy_J_per_m2": 0.44, "rough_electron_barriers_at_the_semiconductors_upper_and_lower_faces_from_the_field_in_its_middle_eV": [0.69, 1.06], "k_mesh": [6, 4, 1], "largest_force_eV_per_angstrom": 0.115, "relaxation_settled": true, "thickest_mixed_layer_angstrom": 0.8, "contact_atoms": 49, "contact_atoms_over_3.6_angstrom_from_the_semiconductors": 33, "structure_from_the_learned_potential": {"lattice_angstrom": [[3.869, 3.869, 0.0], [-7.738, 3.869, 0.0], [-2.814, -0.095, 37.631]], "species": ["B", "B", "B", "B", "B", "B", "B", "B", "B", "B", "Y", "Y", "Y", "Y", "Y", "P", "P", "P", "Al", "Al", "Al", "P", "P", "P", "Al", "Al", "Al", "P", "P", "P", "Al", "Al", "Al", "P", "P", "P", "Al", "Al", "Al", "P", "P", "P", "Al", "Al", "Al", "P", "P", "P", "Al", "Al", "Al", "P", "P", "P", "Al", "Al", "Al", "P", "P", "P", "Al", "Al", "Al", "P", "P", "P", "Y", "Y", "Y", "Y", "Al", "B", "B", "B", "B", "B", "B", "B", "B", "B", "B", "Y", "Y", "Y", "Y", "Y", "B", "B", "B", "B", "B", "B", "B", "B", "B", "B", "Y", "Y", "Y", "Y", "Y"], "cartesian_positions_angstrom": [[-0.491, 5.682, -14.301], [0.499, 2.033, -14.3], [-3.612, 4.912, -14.292], [-4.12, 6.671, -14.292], [-1.777, 4.403, -14.293], [1.786, 3.311, -14.294], [-2.574, 1.295, -14.286], [-1.287, 2.551, -14.286], [-4.876, 3.617, -14.279], [-6.724, 4.097, -14.278], [0.006, 3.86, -12.427], [-0.8, 0.655, -12.421], [-3.06, 3.193, -12.421], [-2.233, 6.186, -12.386], [-5.498, 5.397, -12.385], [0.114, 2.03, -10.308], [-0.113, 5.694, -10.309], [-3.867, 5.813, -10.286], [-1.935, 1.935, -9.0], [-5.781, 5.814, -8.862], [-1.954, 5.796, -8.86], [-1.952, 3.835, -7.544], [1.949, 3.905, -7.544], [-5.803, 3.871, -7.51], [-3.867, 3.863, -6.15], [-0.003, 0.007, -6.151], [-0.001, 3.869, -6.173], [-3.869, 5.804, -4.788], [0.0, 1.935, -4.788], [0.0, 5.804, -4.788], [-1.935, 1.935, -3.42], [-1.935, 5.804, -3.42], [-5.804, 5.804, -3.42], [-1.935, 3.869, -2.052], [-5.804, 3.869, -2.052], [1.935, 3.869, -2.052], [0.0, 0.0, -0.684], [0.0, 3.869, -0.684], [-3.869, 3.869, -0.684], [0.0, 1.935, 0.684], [0.0, 5.804, 0.684], [-3.869, 5.804, 0.684], [-1.935, 5.804, 2.052], [1.935, 1.935, 2.052], [-1.935, 1.935, 2.052], [-5.804, 3.869, 3.42], [1.935, 3.869, 3.42], [-1.935, 3.869, 3.42], [0.0, 3.869, 4.788], [-3.869, 3.869, 4.788], [0.0, 0.0, 4.788], [0.003, 5.804, 6.172], [-3.875, 5.803, 6.17], [0.002, 1.934, 6.159], [-1.939, 5.811, 7.524], [-1.924, 1.894, 7.523], [1.927, 1.966, 7.529], [-1.888, 3.829, 8.857], [-5.876, 3.91, 8.876], [1.933, 3.866, 8.995], [-3.875, 3.864, 10.096], [-0.034, 3.879, 10.334], [-7.732, 3.868, 10.376], [-3.732, 5.68, 11.543], [-4.015, 2.043, 11.55], [0.029, 1.923, 12.008], [-2.745, 3.713, 13.463], [-5.942, 3.04, 13.494], [0.343, 4.419, 13.667], [-5.254, 6.132, 13.673], [-0.506, 1.437, 14.31], [-1.518, 5.056, 15.398], [-4.606, 4.281, 15.403], [-4.097, 2.47, 15.416], [-3.329, 5.569, 15.422], [-2.32, 1.972, 15.506], [-3.826, 7.351, 15.512], [-1.031, 3.247, 15.526], [-6.424, 4.773, 15.532], [2.064, 3.996, 15.569], [0.797, 2.729, 15.597], [-2.827, 3.776, 17.45], [0.268, 4.547, 17.483], [-5.124, 6.071, 17.488], [-5.894, 2.975, 17.452], [-0.497, 1.435, 17.531], [-1.017, 3.244, 19.426], [2.078, 4.011, 19.431], [-3.329, 5.564, 19.424], [-4.105, 2.469, 19.425], [-6.425, 4.786, 19.428], [-2.297, 1.963, 19.427], [0.808, 2.734, 19.43], [-4.611, 4.279, 19.423], [-1.52, 5.055, 19.424], [-3.832, 7.371, 19.428], [-2.813, 3.764, 21.38], [0.277, 4.531, 21.38], [-5.129, 6.088, 21.383], [-5.902, 2.995, 21.38], [-0.495, 1.437, 21.384]]}, "structure_relaxed_in_r2scan": {"lattice_angstrom": [[3.869, 3.869, 0.0], [-7.738, 3.869, 0.0], [-2.828, -0.108, 37.625]], "species": ["B", "B", "B", "B", "B", "B", "B", "B", "B", "B", "Y", "Y", "Y", "Y", "Y", "P", "P", "P", "Al", "Al", "Al", "P", "P", "P", "Al", "Al", "Al", "P", "P", "P", "Al", "Al", "Al", "P", "P", "P", "Al", "Al", "Al", "P", "P", "P", "Al", "Al", "Al", "P", "P", "P", "Al", "Al", "Al", "P", "P", "P", "Al", "Al", "Al", "P", "P", "P", "Al", "Al", "Al", "P", "P", "P", "Y", "Y", "Y", "Y", "Al", "B", "B", "B", "B", "B", "B", "B", "B", "B", "B", "Y", "Y", "Y", "Y", "Y", "B", "B", "B", "B", "B", "B", "B", "B", "B", "B", "Y", "Y", "Y", "Y", "Y"], "cartesian_positions_angstrom": [[-0.479, 5.682, -14.296], [0.489, 2.034, -14.295], [-3.612, 4.914, -14.287], [-4.118, 6.664, -14.286], [-1.774, 4.402, -14.28], [1.786, 3.31, -14.28], [-2.573, 1.297, -14.273], [-1.282, 2.547, -14.265], [-4.871, 3.619, -14.278], [-6.726, 4.091, -14.282], [0.005, 3.862, -12.43], [-0.781, 0.652, -12.419], [-3.069, 3.186, -12.42], [-2.236, 6.187, -12.418], [-5.5, 5.395, -12.416], [0.095, 2.018, -10.283], [-0.106, 5.716, -10.283], [-3.872, 5.809, -10.295], [-1.939, 1.934, -8.98], [-5.776, 5.815, -8.872], [-1.97, 5.794, -8.871], [-1.954, 3.84, -7.541], [1.949, 3.898, -7.54], [-5.806, 3.87, -7.517], [-3.871, 3.863, -6.158], [-0.001, 0.006, -6.158], [-0.002, 3.869, -6.179], [-3.869, 5.804, -4.788], [0.0, 1.935, -4.788], [0.0, 5.804, -4.788], [-1.935, 1.935, -3.42], [-1.935, 5.804, -3.42], [-5.804, 5.804, -3.42], [-1.935, 3.869, -2.052], [-5.804, 3.869, -2.052], [1.935, 3.869, -2.052], [0.0, 0.0, -0.684], [0.0, 3.869, -0.684], [-3.869, 3.869, -0.684], [0.0, 1.935, 0.684], [0.0, 5.804, 0.684], [-3.869, 5.804, 0.684], [-1.935, 5.804, 2.052], [1.935, 1.935, 2.052], [-1.935, 1.935, 2.052], [-5.804, 3.869, 3.42], [1.935, 3.869, 3.42], [-1.935, 3.869, 3.42], [0.0, 3.869, 4.788], [-3.869, 3.869, 4.788], [0.0, 0.0, 4.788], [0.009, 5.807, 6.166], [-3.87, 5.809, 6.164], [0.006, 1.938, 6.156], [-1.93, 5.823, 7.531], [-1.92, 1.91, 7.536], [1.935, 1.983, 7.538], [-1.88, 3.852, 8.857], [-5.856, 3.925, 8.871], [1.946, 3.884, 8.995], [-3.865, 3.903, 10.112], [-0.024, 3.919, 10.337], [-7.708, 3.912, 10.38], [-3.664, 5.732, 11.526], [-3.977, 2.074, 11.55], [0.067, 1.968, 11.956], [-2.787, 3.715, 13.5], [-5.932, 2.98, 13.54], [0.306, 4.399, 13.656], [-5.258, 6.07, 13.645], [-0.521, 1.415, 14.307], [-1.52, 5.038, 15.42], [-4.614, 4.27, 15.414], [-4.096, 2.441, 15.438], [-3.344, 5.559, 15.443], [-2.334, 1.953, 15.505], [-3.837, 7.329, 15.502], [-1.048, 3.231, 15.523], [-6.434, 4.758, 15.516], [2.048, 3.976, 15.548], [0.795, 2.712, 15.592], [-2.821, 3.752, 17.465], [0.26, 4.522, 17.475], [-5.138, 6.059, 17.477], [-5.908, 2.974, 17.466], [-0.506, 1.416, 17.542], [-1.024, 3.229, 19.415], [2.063, 3.995, 19.421], [-3.335, 5.55, 19.408], [-4.116, 2.458, 19.419], [-6.431, 4.775, 19.41], [-2.311, 1.946, 19.411], [0.795, 2.721, 19.426], [-4.614, 4.269, 19.412], [-1.533, 5.047, 19.416], [-3.842, 7.353, 19.422], [-2.818, 3.747, 21.372], [0.261, 4.516, 21.368], [-5.135, 6.073, 21.373], [-5.908, 2.985, 21.362], [-0.508, 1.417, 21.361]]}}, {"contact_face": "(10-10)", "contact_strains_percent": [4.0, -3.2], "area_angstrom2": 89.8, "formula": "Al50B56P53Y35", "electron_barrier_eV": 0.54, "hole_barrier_eV": 1.72, "interface_energy_J_per_m2": 0.66, "rough_electron_barriers_at_the_semiconductors_upper_and_lower_faces_from_the_field_in_its_middle_eV": [0.75, 0.34], "depth_of_the_deepest_atom_whose_bonding_differs_from_the_bulks_angstrom": 4.1, "k_mesh": [4, 2, 1], "largest_force_eV_per_angstrom": 0.059, "relaxation_settled": true, "thickest_mixed_layer_angstrom": 1.8, "contact_atoms": 91, "contact_atoms_over_3.6_angstrom_from_the_semiconductors": 58, "structure_from_the_learned_potential": {"lattice_angstrom": [[-7.738, 0.0, 0.0], [-3.869, -11.608, 0.0], [0.575, 3.997, 37.426]], "species": ["Y", "Y", "Y", "Y", "Y", "Y", "Y", "B", "B", "B", "B", "B", "B", "B", "B", "B", "B", "B", "B", "B", "B", "Y", "Y", "Y", "Y", "Y", "Y", "Y", "P", "P", "P", "P", "P", "Al", "Al", "Al", "Al", "Al", "Y", "Al", "P", "P", "P", "P", "P", "P", "Al", "Al", "Al", "Al", "Al", "Al", "P", "P", "P", "P", "P", "P", "Al", "Al", "Al", "Al", "Al", "Al", "P", "P", "P", "P", "P", "P", "Al", "Al", "Al", "Al", "Al", "Al", "P", "P", "P", "P", "P", "P", "Al", "Al", "Al", "Al", "Al", "Al", "P", "P", "P", "P", "P", "P", "Al", "Al", "Al", "Al", "Al", "Al", "P", "P", "P", "P", "P", "P", "Al", "Al", "Al", "Al", "Al", "Al", "P", "P", "P", "P", "P", "P", "Al", "Al", "Al", "Al", "Al", "Al", "P", "P", "P", "P", "P", "P", "Y", "Y", "Y", "Y", "Y", "Y", "Al", "Al", "B", "B", "B", "B", "B", "B", "B", "B", "B", "B", "B", "B", "B", "B", "Y", "Y", "Y", "Y", "Y", "Y", "Y", "B", "B", "B", "B", "B", "B", "B", "B", "B", "B", "B", "B", "B", "B", "Y", "Y", "Y", "Y", "Y", "Y", "Y", "B", "B", "B", "B", "B", "B", "B", "B", "B", "B", "B", "B", "B", "B"], "cartesian_positions_angstrom": [[-10.268, -9.729, -14.928], [-4.151, -1.46, -14.932], [-1.96, -4.768, -14.912], [-4.728, -6.443, -14.896], [-5.277, -11.388, -14.937], [-7.506, -8.082, -14.876], [-6.908, -3.124, -14.916], [-7.765, -10.604, -13.948], [-10.014, -7.257, -13.924], [-4.417, -3.932, -13.959], [-4.999, -8.919, -13.926], [-1.646, -2.299, -13.981], [-6.651, -0.628, -13.988], [-7.231, -5.587, -13.899], [-9.164, -11.388, -13.218], [-3.023, -3.134, -13.177], [-3.644, -8.092, -13.139], [-6.377, -9.763, -13.129], [-5.815, -4.775, -13.088], [-8.031, -1.432, -13.347], [-8.648, -6.406, -13.057], [-2.664, -0.745, -11.978], [-8.912, -8.997, -11.985], [-3.843, -10.606, -11.914], [-3.387, -5.583, -11.935], [-5.524, -2.14, -11.95], [-6.151, -7.236, -11.905], [-8.33, -3.859, -11.891], [-5.802, -4.634, -11.054], [-6.362, -9.781, -11.005], [-8.706, -6.488, -10.955], [-7.86, -1.493, -10.296], [-4.012, -1.317, -9.762], [-10.368, -9.649, -9.223], [-1.952, -1.888, -8.803], [-5.012, -5.699, -9.009], [-2.311, -5.886, -8.952], [-5.015, -9.693, -8.877], [-7.762, -10.111, -8.717], [-6.023, -1.862, -8.731], [-5.82, -7.714, -7.742], [-1.866, -3.925, -7.593], [-9.659, -7.842, -7.64], [-5.786, -11.564, -7.416], [-9.801, -11.498, -7.451], [-5.768, -3.912, -7.562], [-7.726, -7.711, -6.193], [-7.703, -3.9, -6.18], [-3.878, -7.758, -6.209], [-3.824, -3.868, -6.191], [-3.935, -0.026, -6.056], [-0.025, 0.029, -6.039], [-7.738, -5.804, -4.788], [-7.738, -1.935, -4.788], [-3.869, -5.804, -4.788], [-3.869, -1.935, -4.788], [-7.738, -9.673, -4.788], [-3.869, -9.673, -4.788], [-5.804, -9.673, -3.42], [-5.804, -5.804, -3.42], [-9.673, -9.673, -3.42], [-1.935, -5.804, -3.42], [-1.935, -1.935, -3.42], [-5.804, -1.935, -3.42], [-5.804, -7.738, -2.052], [-5.804, -3.869, -2.052], [-9.673, -7.738, -2.052], [-1.935, -3.869, -2.052], [-1.935, 0.0, -2.052], [-5.804, 0.0, -2.052], [-3.869, -11.608, -0.684], [-3.869, -7.738, -0.684], [-7.738, -11.608, -0.684], [-7.738, -7.738, -0.684], [-7.738, -3.869, -0.684], [-3.869, -3.869, -0.684], [-3.869, -9.673, 0.684], [-3.869, -5.804, 0.684], [-7.738, -9.673, 0.684], [-7.738, -5.804, 0.684], [-7.738, -1.935, 0.684], [-3.869, -1.935, 0.684], [-5.804, -1.935, 2.052], [-9.673, -9.673, 2.052], [-1.935, -1.935, 2.052], [-5.804, -9.673, 2.052], [-5.804, -5.804, 2.052], [-1.935, -5.804, 2.052], [-9.673, -11.608, 3.42], [-9.673, -7.738, 3.42], [-5.804, -11.608, 3.42], [-5.804, -7.738, 3.42], [-5.804, -3.869, 3.42], [-1.935, -3.869, 3.42], [-3.869, -3.869, 4.788], [-7.738, -11.608, 4.788], [-7.738, -3.869, 4.788], [-3.869, -11.608, 4.788], [-3.869, -7.738, 4.788], [-7.738, -7.738, 4.788], [-3.862, -1.936, 6.164], [-7.746, -9.672, 6.164], [-7.733, -1.938, 6.171], [-3.878, -9.67, 6.17], [-3.863, -5.803, 6.156], [-7.742, -5.807, 6.151], [-5.805, -5.809, 7.499], [-9.668, -5.807, 7.521], [-5.791, -1.929, 7.532], [-5.817, -9.679, 7.535], [-9.678, -9.669, 7.532], [-1.932, -1.939, 7.536], [-5.752, -3.895, 8.887], [-5.849, -7.718, 8.898], [-9.687, -11.601, 8.909], [-1.878, -3.887, 8.91], [-9.715, -7.726, 8.912], [-1.941, -0.005, 8.914], [-3.883, -0.002, 10.264], [-3.826, -3.94, 10.257], [-7.774, -7.699, 10.276], [-3.936, -7.789, 10.272], [-7.653, -3.807, 10.272], [-3.878, -11.602, 10.298], [-3.83, -2.061, 11.651], [-7.812, -9.578, 11.698], [-3.984, -9.665, 11.697], [-7.806, -5.722, 11.711], [-7.647, -1.922, 11.705], [-3.77, -5.886, 11.73], [-1.809, -3.55, 13.088], [-9.798, -8.061, 13.125], [-3.783, -0.044, 13.424], [-5.858, -8.459, 13.575], [-5.747, -3.105, 13.593], [-11.575, -11.574, 13.715], [-7.575, -5.847, 14.008], [-4.025, -5.705, 14.023], [-5.398, -0.827, 15.049], [-6.175, -10.682, 15.059], [-8.103, -2.465, 15.088], [-3.513, -9.042, 15.089], [-3.222, -4.058, 15.099], [-8.388, -7.457, 15.115], [-5.807, -5.756, 15.13], [-1.772, -3.229, 15.816], [-6.736, -1.626, 15.813], [-9.841, -8.27, 15.831], [-4.865, -9.876, 15.832], [-7.738, -11.565, 15.938], [-4.522, -4.834, 16.006], [-7.094, -6.671, 16.012], [-1.933, -5.748, 16.585], [-6.979, -4.103, 16.734], [-4.63, -7.399, 16.731], [-7.399, -9.119, 16.727], [-4.201, -2.395, 16.737], [-10.19, -10.727, 16.726], [-1.406, -0.776, 16.736], [-4.465, -4.891, 17.806], [-7.147, -6.607, 17.804], [-9.893, -8.226, 17.739], [-7.739, -11.558, 17.745], [-4.929, -9.891, 17.79], [-6.673, -1.616, 17.804], [-1.716, -3.274, 17.755], [-5.807, -5.745, 18.714], [-8.538, -7.412, 18.677], [-3.562, -9.07, 18.672], [-5.276, -0.786, 18.697], [-6.33, -10.727, 18.686], [-8.044, -2.434, 18.689], [-3.074, -4.082, 18.686], [-6.06, -8.237, 19.631], [-8.829, -9.894, 19.628], [-3.864, -11.556, 19.637], [-5.554, -3.263, 19.654], [-2.777, -1.607, 19.64], [-8.31, -4.922, 19.621], [-3.303, -6.571, 19.608], [-5.812, -5.745, 20.616], [-8.562, -7.404, 20.594], [-3.572, -9.063, 20.583], [-5.256, -0.779, 20.618], [-6.344, -10.733, 20.595], [-8.036, -2.439, 20.624], [-3.055, -4.09, 20.613], [-7.178, -6.574, 21.519], [-9.944, -8.235, 21.482], [-4.951, -9.901, 21.484], [-6.651, -1.609, 21.56], [-7.736, -11.561, 21.527], [-1.672, -3.254, 21.538], [-4.444, -4.918, 21.531]]}, "structure_relaxed_in_r2scan": {"lattice_angstrom": [[-7.738, 0.0, 0.0], [-3.869, -11.608, 0.0], [0.534, 4.074, 37.419]], "species": ["Y", "Y", "Y", "Y", "Y", "Y", "Y", "B", "B", "B", "B", "B", "B", "B", "B", "B", "B", "B", "B", "B", "B", "Y", "Y", "Y", "Y", "Y", "Y", "Y", "P", "P", "P", "P", "P", "Al", "Al", "Al", "Al", "Al", "Y", "Al", "P", "P", "P", "P", "P", "P", "Al", "Al", "Al", "Al", "Al", "Al", "P", "P", "P", "P", "P", "P", "Al", "Al", "Al", "Al", "Al", "Al", "P", "P", "P", "P", "P", "P", "Al", "Al", "Al", "Al", "Al", "Al", "P", "P", "P", "P", "P", "P", "Al", "Al", "Al", "Al", "Al", "Al", "P", "P", "P", "P", "P", "P", "Al", "Al", "Al", "Al", "Al", "Al", "P", "P", "P", "P", "P", "P", "Al", "Al", "Al", "Al", "Al", "Al", "P", "P", "P", "P", "P", "P", "Al", "Al", "Al", "Al", "Al", "Al", "P", "P", "P", "P", "P", "P", "Y", "Y", "Y", "Y", "Y", "Y", "Al", "Al", "B", "B", "B", "B", "B", "B", "B", "B", "B", "B", "B", "B", "B", "B", "Y", "Y", "Y", "Y", "Y", "Y", "Y", "B", "B", "B", "B", "B", "B", "B", "B", "B", "B", "B", "B", "B", "B", "Y", "Y", "Y", "Y", "Y", "Y", "Y", "B", "B", "B", "B", "B", "B", "B", "B", "B", "B", "B", "B", "B", "B"], "cartesian_positions_angstrom": [[-10.224, -9.83, -14.952], [-4.11, -1.566, -14.98], [-1.912, -4.891, -14.962], [-4.695, -6.539, -14.949], [-5.237, -11.481, -14.968], [-7.473, -8.187, -14.925], [-6.864, -3.239, -14.961], [-7.72, -10.695, -14.01], [-9.975, -7.357, -13.992], [-4.388, -4.048, -14.05], [-4.966, -9.008, -14.002], [-1.614, -2.404, -14.08], [-6.589, -0.734, -14.045], [-7.19, -5.705, -13.976], [-9.09, -11.504, -13.235], [-2.999, -3.248, -13.282], [-3.616, -8.181, -13.186], [-6.335, -9.855, -13.21], [-5.8, -4.867, -13.169], [-7.984, -1.539, -13.404], [-8.596, -6.536, -13.13], [-2.611, -0.888, -12.12], [-8.895, -9.057, -12.001], [-3.788, -10.695, -11.887], [-3.352, -5.675, -11.959], [-5.495, -2.308, -12.07], [-6.128, -7.357, -12.004], [-8.277, -3.963, -11.983], [-5.804, -4.806, -11.106], [-6.349, -9.913, -11.062], [-8.681, -6.538, -10.988], [-7.794, -1.623, -10.335], [-3.853, -2.078, -9.914], [-10.334, -9.546, -9.071], [-1.813, -1.967, -8.78], [-4.99, -5.702, -9.012], [-2.273, -5.895, -8.975], [-5.151, -9.599, -8.923], [-7.891, -11.128, -9.279], [-5.96, -1.987, -8.786], [-5.776, -7.65, -7.707], [-1.833, -3.961, -7.548], [-9.686, -7.774, -7.572], [-5.838, -11.537, -7.488], [-9.815, -11.556, -7.478], [-5.752, -3.945, -7.53], [-7.71, -7.724, -6.252], [-7.681, -3.916, -6.158], [-3.882, -7.724, -6.209], [-3.804, -3.866, -6.179], [-3.949, 0.004, -6.086], [-0.069, 0.011, -6.077], [-7.738, -5.804, -4.788], [-7.738, -1.935, -4.788], [-3.869, -5.804, -4.788], [-3.869, -1.935, -4.788], [-7.738, -9.673, -4.788], [-3.869, -9.673, -4.788], [-5.804, -9.673, -3.42], [-5.804, -5.804, -3.42], [-9.673, -9.673, -3.42], [-1.935, -5.804, -3.42], [-1.935, -1.935, -3.42], [-5.804, -1.935, -3.42], [-5.804, -7.738, -2.052], [-5.804, -3.869, -2.052], [-9.673, -7.738, -2.052], [-1.935, -3.869, -2.052], [-1.935, 0.0, -2.052], [-5.804, 0.0, -2.052], [-3.869, -11.608, -0.684], [-3.869, -7.738, -0.684], [-7.738, -11.608, -0.684], [-7.738, -7.738, -0.684], [-7.738, -3.869, -0.684], [-3.869, -3.869, -0.684], [-3.869, -9.673, 0.684], [-3.869, -5.804, 0.684], [-7.738, -9.673, 0.684], [-7.738, -5.804, 0.684], [-7.738, -1.935, 0.684], [-3.869, -1.935, 0.684], [-5.804, -1.935, 2.052], [-9.673, -9.673, 2.052], [-1.935, -1.935, 2.052], [-5.804, -9.673, 2.052], [-5.804, -5.804, 2.052], [-1.935, -5.804, 2.052], [-9.673, -11.608, 3.42], [-9.673, -7.738, 3.42], [-5.804, -11.608, 3.42], [-5.804, -7.738, 3.42], [-5.804, -3.869, 3.42], [-1.935, -3.869, 3.42], [-3.869, -3.869, 4.788], [-7.738, -11.608, 4.788], [-7.738, -3.869, 4.788], [-3.869, -11.608, 4.788], [-3.869, -7.738, 4.788], [-7.738, -7.738, 4.788], [-3.864, -1.932, 6.158], [-7.741, -9.674, 6.16], [-7.73, -1.936, 6.164], [-3.877, -9.67, 6.163], [-3.866, -5.8, 6.15], [-7.741, -5.805, 6.15], [-5.804, -5.801, 7.513], [-9.672, -5.8, 7.528], [-5.792, -1.93, 7.543], [-5.813, -9.674, 7.546], [-9.677, -9.67, 7.536], [-1.931, -1.934, 7.537], [-5.761, -3.885, 8.898], [-5.844, -7.715, 8.898], [-9.688, -11.601, 8.913], [-1.885, -3.872, 8.901], [-9.72, -7.728, 8.895], [-1.921, -0.004, 8.914], [-3.87, 0.005, 10.249], [-3.826, -3.93, 10.27], [-7.783, -7.672, 10.268], [-3.929, -7.794, 10.282], [-7.672, -3.803, 10.287], [-3.869, -11.604, 10.326], [-3.809, -2.03, 11.649], [-7.8, -9.568, 11.648], [-3.99, -9.67, 11.716], [-7.834, -5.714, 11.699], [-7.617, -1.926, 11.735], [-3.756, -5.888, 11.708], [-1.833, -3.544, 13.075], [-9.778, -8.056, 13.09], [-3.862, 0.008, 13.4], [-5.914, -8.492, 13.598], [-5.683, -3.087, 13.613], [-11.609, -11.58, 13.736], [-7.569, -5.834, 13.995], [-4.033, -5.743, 14.007], [-5.352, -0.841, 15.08], [-6.259, -10.72, 15.075], [-8.07, -2.485, 15.124], [-3.544, -9.069, 15.109], [-3.207, -4.094, 15.07], [-8.408, -7.459, 15.074], [-5.806, -5.774, 15.1], [-1.736, -3.273, 15.809], [-6.711, -1.649, 15.806], [-9.881, -8.277, 15.818], [-4.908, -9.906, 15.82], [-7.74, -11.582, 15.922], [-4.505, -4.866, 15.99], [-7.112, -6.685, 15.99], [-1.94, -5.773, 16.609], [-6.956, -4.136, 16.699], [-4.656, -7.422, 16.696], [-7.42, -9.124, 16.718], [-4.189, -2.433, 16.722], [-10.206, -10.754, 16.708], [-1.413, -0.795, 16.711], [-4.451, -4.935, 17.784], [-7.16, -6.617, 17.781], [-9.914, -8.252, 17.706], [-7.743, -11.585, 17.724], [-4.943, -9.91, 17.767], [-6.675, -1.643, 17.775], [-1.696, -3.294, 17.713], [-5.807, -5.771, 18.688], [-8.551, -7.425, 18.637], [-3.568, -9.092, 18.634], [-5.277, -0.808, 18.651], [-6.339, -10.748, 18.65], [-8.042, -2.464, 18.641], [-3.066, -4.123, 18.643], [-6.069, -8.26, 19.592], [-8.834, -9.922, 19.583], [-3.866, -11.581, 19.582], [-5.545, -3.294, 19.608], [-2.78, -1.638, 19.592], [-8.31, -4.942, 19.582], [-3.302, -6.602, 19.58], [-5.815, -5.768, 20.573], [-8.566, -7.421, 20.567], [-3.573, -9.088, 20.542], [-5.262, -0.811, 20.561], [-6.349, -10.761, 20.553], [-8.034, -2.467, 20.568], [-3.049, -4.115, 20.58], [-7.175, -6.595, 21.475], [-9.943, -8.26, 21.442], [-4.949, -9.922, 21.428], [-6.652, -1.637, 21.495], [-7.742, -11.595, 21.464], [-1.676, -3.284, 21.49], [-4.442, -4.948, 21.488]]}}], "notes_on_the_results": {"notes": ["in cell 1 the two interfaces together are rich in the semiconductor's anions, as the search could choose among a face's endings and add atoms; a real contact with fewer to draw on could have another barrier", "in 1 of its 2 cells the two crystals have mixed, so the interface isn't abrupt: the barrier there is that of the mixed layer found, and not of the contact's own crystal and face, and the interface energy includes the heat of that reaction, as far as this thin cell and short search let it go", "the search could add or remove atoms at the chemical potentials given, as if from a reservoir, and the interface energy includes what that gained; had the two crystals been their only source, with pure elements left over, the same cells would give 1.42 J/m², or less if those elements reacted in turn"]}, "run_times": ["structure search with the learned potential PET-MAD, 2 runs (101 to 194 atoms): 721 to 1,172 s each on 16 vCPUs (AMD EPYC).", "r²SCAN relaxation in our DFT code, 2 runs (101 to 194 atoms): 160 to 305 s each on 16 vCPUs (AMD EPYC, Intel Xeon).", "r²SCAN single point in our DFT code (101 atoms): 232 s on 16 vCPUs (AMD EPYC).", "r²SCAN single point in our DFT code (194 atoms): 127 s on 16 vCPUs (Intel Xeon)."]}